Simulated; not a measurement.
{"formula": "C4H10Cl2N10Zn", "space_group": "C2/c", "property": "band gap", "method": {"name": "HSE06, without phonons or spin–orbit coupling, but for the values that name the coupling", "program": "dft", "known_error": "In our tests on crystals of molecules or rare-gas atoms, HSE06's gap was 2 to 4.6 eV narrower than our G₀W₀'s and 3.8 narrower than one measured band gap, though 0.3 above one edge of absorption."}, "notes": ["HSE06's band edges were sought on its k-mesh, at points where the ground state's bands lie at or near their edges, and where its own levels pointed to a narrower gap. So a place that symmetry doesn't fix is usually taken from those bands, and is only rough.", "Coordinates of k are in the reciprocal axes of the conventional cell."], "structure": {"cell": {"a": 13.178, "b": 9.514, "c": 10.856, "beta": 122.89}, "sites": [["Zn", "4e", 0, 0.1032, 0.25], ["C", "8f", 0.0289, 0.3517, 0.965], ["C", "8f", 0.1211, 0.2328, 0.5538], ["N", "8f", 0.0237, 0.2163, 0.4186], ["N", "8f", 0.071, 0.2918, 0.0912], ["N", "8f", 0.0901, 0.3196, 0.6287], ["N", "8f", 0.1644, 0.3703, 0.7713], ["N", "8f", 0.2308, 0.1798, 0.611], ["H", "8f", 0.0785, 0.4164, 0.9337], ["H", "8f", 0.1974, 0.2854, 0.8396], ["H", "8f", 0.2055, 0.313, 0.2783], ["H", "8f", 0.2348, 0.4217, 0.777], ["H", "8f", 0.2415, 0.108, 0.5501], ["Cl", "8f", 0.1683, 0.0328, 0.8475]], "relaxed_in": "r²SCAN+rVV10", "starting_structure": "a measured one from the Crystallography Open Database"}, "values": {"band_gap_eV": 5.73, "gap_type": "indirect, but nearly direct", "valence_top_at": "zone-boundary point k = (1, 0, 0)", "conduction_bottom_at": "zone-boundary point k = (0.5, 0.5, 0)", "least_direct_gap_eV": 5.75, "least_direct_gap_at": "near k = (0, 0.55, 0)", "band_gap_with_spin_orbit_eV": 5.73}, "ground_state": {"method": "r²SCAN+rVV10", "program": "dft", "energy_above_hull_meV_per_atom": 203, "band_gap_eV": 4.68, "magnetic_order": "none"}, "notes_on_the_results": {"notes": ["Spin–orbit coupling doesn't change the gap in r²SCAN on this structure, and so is taken not to change HSE06's."]}, "run_times": {"this_property": ["HSE06 single point with band energies (54 atoms, 12 k-points, bands at 4 k-points): 24 s on 16 vCPUs (AMD EPYC).", "r²SCAN single point, 2 runs (54 atoms): 5 s (18 k-points) and 13 s (64 k-points) on 16 vCPUs (AMD EPYC).", "r²SCAN single point with band energies, 2 runs (54 atoms, 18 k-points): 10 s (bands at 43 k-points) and 18 s (bands at 60 k-points) on 16 vCPUs (AMD EPYC).", "r²SCAN+SOC single point with band energies (54 atoms, 18 k-points, with a search for the band edges over many further k-points): 19 s on 16 vCPUs (AMD EPYC).", "Together these used 24 vCPU-minutes.", "Of these, the runs added for a study of the band edges with spin–orbit coupling (methods run: r²SCAN, r²SCAN+SOC) used 17 vCPU-minutes.", "A calculation may also rest on runs that weren't added for it."]}}